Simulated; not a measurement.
{"formula": "Ba5Bi2O10", "space_group": "Cc", "property": "Seebeck coefficient against doping and temperature", "of": {"carriers": "electrons"}, "method": {"name": "Boltzmann equation at a constant relaxation time, on r²SCAN's bands with spin–orbit coupling", "program": "The DFT code and BoltzTraP2 26.3.1", "known_error": "In our only tests with gaps over 1 eV in r²SCAN, on three oxides and TiCoSb, whose gaps reach 2.2 eV, it fell short of all 14 measured coefficients, typically by a third. Our checks add no k-points between the lines that a note describes, so a value can occasionally be off by several times what they show, above all where many bands cross near an edge, as in a supercell."}, "notes": ["Each mass is that of one parabolic band with as many electrons and the same conductivity or Seebeck coefficient.", "The values without an axis are for grains of all orientations side by side. In so low a symmetry the axes are the conductivity's principal ones, which are found anew at each doping and temperature.", "While one sign of carrier conducts, the coefficient depends on how the relaxation time changes with energy, and not on its length. The second set of values has scattering in proportion to the density of states, which in doped crystals missed measurements by more, nearly always falling short, and sometimes had the wrong sign.", "The highest power factor is sought among the dopings of 10¹⁷ to 10²¹ per cm³ that give the coefficient the carriers' own sign, and leave the Fermi level within 0.5 eV of the gap.", "Doping only moves the Fermi level in the static crystal's bands, which is crude at 10²¹ per cm³. Phonon drag and polarons are left out, and whether the crystal can be so doped or so heated isn't calculated.", "The remaining notes are on the crystal's structure and ground state.", "The gap in r²SCAN is typically 20 to 30% too narrow, by our tests."], "caution": "The crystal's structure or ground state is in some doubt; see the notes after the results.", "structure": {"cell": {"a": 6.254, "b": 10.869, "c": 18.474, "beta": 88.55}, "sites": [["Ba", "4a", 0, 0.0088, 0], ["Ba", "4a", 0.0223, 0.0145, 0.7442], ["Ba", "4a", 0.0226, 0.3175, 0.8951], ["Ba", "4a", 0.0475, 0.3409, 0.3507], ["Ba", "4a", 0.505, 0.1685, 0.6235], ["Bi", "4a", 0.0241, 0.3473, 0.7042], ["Bi", "4a", 0.4951, 0.1716, 0.0416], ["O", "4a", 0.0899, 0.4811, 0.2439], ["O", "4a", 0.182, 0.2136, 0.4779], ["O", "4a", 0.2532, 0.3829, 0.6112], ["O", "4a", 0.2119, 0.2353, 0.0032], ["O", "4a", 0.2562, 0.2541, 0.7586], ["O", "4a", 0.2699, 0.1843, 0.2745], ["O", "4a", 0.3157, 0.067, 0.1256], ["O", "4a", 0.4463, 0.4184, 0.3729], ["O", "4a", 0.5182, 0.0174, 0.9781], ["O", "4a", 0.4655, 0.3077, 0.132]], "relaxed_in": "r²SCAN", "starting_structure": "a guess, made by putting other elements into another crystal's structure, and relaxing or resizing it with learned potentials"}, "values": {"net_doping_per_cm3": [1e+18, 1e+19, 1e+20, 1e+21], "seebeck_coefficient_microvolt_per_K": {"300 K": [-441, -248, -88, -8], "600 K": [-533, -336, -154, -21], "900 K": [-590, -393, -202, -42]}, "seebeck_coefficient_with_scattering_by_density_of_states_microvolt_per_K": {"300 K": [-388, -196, -44, 48], "600 K": [-472, -276, -93, 50], "900 K": [-529, -332, -140, 29]}, "seebeck_coefficient_by_axis_microvolt_per_K": {"best conducting": {"300 K": [-441, -248, -85, null], "600 K": [-529, -332, -149, null], "900 K": [-586, -388, -198, null]}, "second": {"300 K": [-441, -248, -91, -13], "600 K": [-536, -339, -158, -27], "900 K": [-594, -397, -207, -47]}, "third": {"300 K": [-441, -248, -90, -5], "600 K": [-535, -338, -156, -16], "900 K": [-592, -394, -204, -37]}}, "conductivity_over_relaxation_time_1e18_per_ohm_m_s": {"300 K": [0.038, 0.38, 3.2, 12], "600 K": [0.03, 0.3, 2.6, 10], "900 K": [0.021, 0.21, 1.9, 8.2]}, "conductivity_over_relaxation_time_by_axis_1e18_per_ohm_m_s": {"best conducting": {"300 K": [0.045, 0.44, 3.8, null], "600 K": [0.035, 0.35, 3.0, null], "900 K": [0.024, 0.24, 2.1, null]}, "second": {"300 K": [0.035, 0.35, 3.0, 12], "600 K": [0.028, 0.28, 2.5, 10], "900 K": [0.02, 0.2, 1.8, 8.2]}, "third": {"300 K": [0.034, 0.34, 2.9, 11], "600 K": [0.028, 0.27, 2.4, 9.2], "900 K": [0.019, 0.19, 1.7, 7.4]}}, "fermi_level_above_the_conduction_band_bottom_eV": {"300 K": [-0.07, 0.0, 0.1, 0.33], "600 K": [-0.2, -0.08, 0.07, 0.29], "900 K": [-0.37, -0.19, 0.01, 0.26]}, "conductivity_mass_in_electron_masses": {"300 K": [0.74, 0.75, 0.87, 2.3], "600 K": [0.93, 0.94, 1.1, 2.8], "900 K": [1.3, 1.3, 1.5, 3.4]}, "seebeck_mass_in_electron_masses": {"300 K": [0.67, 0.67, 0.67, null], "600 K": [0.68, 0.68, 0.68, 0.35], "900 K": [0.71, 0.71, 0.7, 0.47]}, "highest_power_factor_over_relaxation_time_1e10_W_per_m_K2_s": {"300 K": 3.0, "600 K": 6.2, "900 K": 7.7}, "doping_at_that_power_factor_per_cm3": {"300 K": 4e+19, "600 K": 9e+19, "900 K": 1e+20}, "seebeck_coefficient_at_that_power_factor_microvolt_per_K": {"300 K": -147, "600 K": -165, "900 K": -182}, "gap_of_these_bands_eV": 1.89}, "ground_state": {"method": "r²SCAN", "program": "dft", "energy_above_hull_meV_per_atom": 5, "magnetic_order": "none"}, "notes_on_the_results": {"notes": ["The bands have a gap of 1.89 eV, against a gap of 1.87 eV without spin–orbit coupling.", "The sums count the calculated bands' states within 1.2 eV of the band edges, with BoltzTraP2's limit on the Fermi function's argument (fd._FD_XMAX) set to 60. For the second set, our script finds the mean squared velocity at each energy in bins of 0.005 meV, on up to eight randomly shifted k-meshes.", "BoltzTraP2 interpolated the bands from 484 k-points that symmetry leaves distinct, and misses further points near the edges by about 1 meV. The crystal's lattice planes lie up to 18.5 Å apart, so each k-point near a band edge was put on a line of 16 across the zone, at right angles to those planes. As a check, the sums were repeated with lines of half as many, and with a Fourier series that is smoother from one line to the next, each time with other random shifts. That changes the given tables of Seebeck coefficients and conductivities by 5% or less, with a coefficient's size taken as at least 86 μV/K and at most 500. Any that it changes by over 5%, or doesn't give, is null, as is an axis's coefficient wherever its conductivity is. So is any mass or power factor that rests on one, or itself changes by over 10%, or whose best doping isn't settled. A Seebeck mass is also null where the coefficient is under 10 μV/K in size.", "The remaining notes are on the crystal's structure and ground state.", "The crystal's relaxation moved far from the starting structure."]}, "run_times": {"this_property": ["r²SCAN+SOC single point with band energies, 2 runs (34 atoms, 16 k-points): 1.9 min (bands at 24 k-points) and 2.1 min (bands at 52 k-points) on 16 vCPUs.", "r²SCAN+SOC single point with band energies, 4 runs (34 atoms, 16 k-points): from 4.6 min (bands at 114 k-points) to 23 min (bands at 113 k-points) on 16 vCPUs (Intel Xeon), summing to 44 min.", "BoltzTraP2, band interpolation and Boltzmann transport, 3 runs (34 atoms, 42 bands): from 29 s (244 irreducible k-points) to 78 s (484 irreducible k-points) on 4 vCPUs, summing to 3.0 min.", "Together these used 13 vCPU-hours."]}}